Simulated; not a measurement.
{"material": "amorphous Hf₇₆Zr₁₁Si₇Ti₆ oxide", "family": "amorphous high-κ oxides", "design": {"base": "Hf", "second": "Si", "second_percent": 7, "third": "Zr", "third_percent": 11, "fourth": "Ti", "fourth_percent": 6, "nitrogen": 0}, "nominal_atomic_percent": {"Hf": 25.33, "O": 66.67, "Si": 2.33, "Ti": 2.0, "Zr": 3.67}, "method": "One cell of this glass, which learned potentials quenched from the melt and DFT then relaxed. One cell's values scatter about the glass's. Springs kept the hot anions from pairing. So fast a quench leaves more disorder than a real glass has, and the composition may really crystallise or unmix. VASP then calculated the cells in r²SCAN+rVV10 at one k-point, without spin. A cell counts as relaxed if no force is over 0.15 eV/Å. A learned potential proposes how the ions follow a strain or a field, and directions in which it slides are pinned. That can leave one cell's modulus a fifth too high. The moduli are Voigt's averages, an upper bound. Neighbours are counted within 1.32 times the cation's usual distance to its three nearest anions, and their means are over the cations. The mean bond length averages each kind of bond's median. The formation energy is from the elements' crystals and molecules, whose runs had their own cutoff and k-meshes, with no correction. The electrons' responses are plain r²SCAN's. The spectrum is of independent electrons on a finer mesh, with the empty bands raised by HSE06's shift. Tauc's line is fitted where α is 30,000 to 200,000 per cm, and no gap is given where it ends well below the cells' lowest transitions. The index is at 633 nm, from ε∞ in a finite field, with that spectrum's dispersion.", "check_against_measurements": {"summary": "Against measurements on dense films and bulk glasses of oxides and oxynitrides, this method's mean error, and its root-mean-square error in a change, were: density 1% low and 5% (45 cases); Young's modulus 18% low and 21% (29 cases); index 1% high and 3% (34 cases); dielectric constant κ 3% low and 37% (76 cases); Tauc gap 13% low and 23% (31 cases, and 1 with no value). Over amorphous materials of all sorts, they were 1% high and 2% for 50 bond lengths, and 1% high and 13% for 53 coordination numbers. No formation energy or thermal conductivity was compared.", "properties": {"density": {"bar": "met", "least_change_taken_as_resolved": "12%"}, "Young's modulus": {"bar": "missed, with an error in a change of 21% (23% among films), against a bar of 11% and 64% for predicting no change", "least_change_taken_as_resolved": "26%"}, "refractive index": {"bar": "missed, with an error in a change of 4.1% among films, against a bar of 3.5% and 19% for predicting no change", "least_change_taken_as_resolved": "7%"}, "dielectric constant κ": {"bar": "missed, with an error in a change of 37% (45% among films), against a bar of 15% and 90% for predicting no change", "least_change_taken_as_resolved": "57%"}, "Tauc gap": {"bar": "missed, with an error in a change of 23%, against a bar of 9% and 39% for predicting no change", "least_change_taken_as_resolved": "26%"}, "mean bond length": {"bar": "missed, with an error in a change of 2.7% among films, against a bar of 2% and 22% for predicting no change", "least_change_taken_as_resolved": "4%"}, "mean coordination number": {"bar": "missed, with an error in a change of 13% (15% among films), against a bar of 10% and 69% for predicting no change", "least_change_taken_as_resolved": "17%"}}}, "atoms_in_the_cell": {"Hf": 25, "O": 66, "Si": 3, "Ti": 2, "Zr": 3}, "density_g_per_cm3": 8.391, "youngs_modulus_gpa": 144.328, "mean_coordination": 6.303, "mean_bond_length_angstrom": 2.077, "formation_energy_ev_per_atom": -3.63, "static_dielectric_constant": 20.705, "refractive_index": 2.097, "tauc_gap_ev": 4.574, "bulk_modulus_gpa": 123.446, "shear_modulus_gpa": 55.292, "electronic_dielectric_constant": 4.268, "hse06_gap_between_levels_at_gamma_ev": 4.581, "failures": [], "structure_from_the_learned_potential": {"cubic_cell_side_angstrom": 10.725, "positions_angstrom": {"Hf": [[1.078, 9.89, 5.377], [1.758, 3.015, 6.008], [4.179, 3.566, 8.322], [6.059, 7.609, 2.106], [8.609, 4.346, 5.099], [8.803, 9.049, 1.68], [9.599, 1.551, 2.811], [0.606, 7.926, 9.888], [3.321, 8.172, 4.19], [4.732, 3.051, 0.724], [6.28, 2.2, 3.527], [8.536, 0.315, 5.646], [5.357, 5.424, 5.208], [1.721, 1.595, 0.259], [0.169, 0.147, 8.299], [6.132, 8.163, 9.552], [7.056, 4.739, 8.768], [8.466, 7.522, 4.535], [0.285, 5.869, 7.347], [8.757, 8.246, 7.731], [8.08, 4.579, 1.563], [2.48, 1.092, 3.236], [3.284, 9.653, 8.889], [2.7, 4.421, 2.917], [9.578, 2.931, 7.634]], "O": [[9.746, 5.774, 3.983], [1.598, 8.011, 5.184], [6.539, 3.653, 4.874], [7.416, 8.755, 3.164], [10.072, 5.152, 1.095], [9.966, 9.295, 9.163], [10.154, 9.862, 6.631], [5.068, 7.072, 0.328], [10.37, 7.965, 0.9], [4.858, 9.877, 10.372], [7.778, 0.928, 3.73], [3.484, 5.463, 9.204], [8.374, 4.55, 7.209], [4.523, 1.365, 4.019], [1.167, 3.501, 0.403], [1.978, 6.346, 2.915], [9.993, 6.852, 8.813], [2.204, 0.958, 5.278], [7.161, 9.455, 8.429], [5.997, 2.696, 8.037], [3.852, 6.783, 5.793], [4.643, 0.162, 8.017], [0.02, 4.439, 8.961], [2.597, 8.174, 10.325], [7.28, 6.043, 5.186], [9.947, 8.295, 3.315], [8.745, 3.41, 3.298], [4.372, 7.963, 8.354], [7.277, 8.46, 0.5], [0.804, 1.341, 2.065], [3.992, 4.295, 4.295], [7.237, 6.886, 8.444], [1.908, 10.019, 7.363], [5.473, 4.075, 9.943], [7.671, 5.28, 10.539], [6.257, 3.578, 2.007], [7.545, 0.872, 10.144], [8.92, 2.402, 5.754], [3.695, 4.945, 1.178], [9.209, 0.148, 1.476], [8.877, 2.631, 1.041], [7.992, 8.966, 5.854], [2.312, 4.785, 7.041], [1.313, 6.077, 10.691], [1.534, 3.123, 3.99], [0.659, 1.943, 7.343], [4.94, 6.848, 3.584], [6.489, 0.681, 6.135], [5.451, 1.149, 1.419], [3.567, 2.439, 6.772], [3.136, 2.642, 1.958], [4.108, 9.481, 5.402], [7.632, 6.31, 2.467], [10.66, 4.207, 6.166], [3.047, 0.257, 1.265], [10.323, 1.496, 9.865], [10.254, 0.342, 4.377], [4.777, 9.265, 2.259], [1.649, 10.658, 9.757], [8.778, 0.928, 7.706], [1.719, 7.213, 7.963], [8.369, 3.09, 9.282], [2.178, 9.821, 3.523], [3.415, 2.385, 9.924], [5.172, 5.146, 7.286], [9.67, 7.029, 6.302]], "Si": [[0.37, 4.735, 10.547], [8.772, 1.878, 10.352], [4.599, 10.472, 1.17]], "Ti": [[3.359, 6.362, 10.719], [3.388, 6.495, 7.505]], "Zr": [[6.669, 0.798, 8.323], [4.415, 0.591, 5.984], [0.058, 6.617, 2.508]]}}, "structure_relaxed_by_dft": {"cubic_cell_side_angstrom": 10.573, "positions_angstrom": {"Hf": [[1.171, 9.655, 5.224], [1.768, 3.066, 5.715], [4.075, 3.513, 8.181], [5.997, 7.425, 2.041], [8.452, 4.367, 5.151], [8.593, 9.246, 1.8], [9.739, 1.783, 2.834], [0.591, 7.964, 9.95], [3.251, 7.882, 3.884], [4.792, 2.959, 0.789], [6.252, 1.875, 3.592], [8.519, 0.291, 5.473], [5.103, 5.179, 5.043], [1.723, 1.583, 0.133], [0.259, 0.136, 8.078], [6.092, 8.033, 9.432], [7.018, 4.618, 8.727], [8.133, 7.448, 4.544], [0.255, 5.784, 7.366], [8.659, 8.163, 7.688], [8.08, 4.565, 1.672], [2.418, 0.948, 3.084], [3.317, 9.483, 8.733], [2.332, 4.254, 2.622], [9.521, 2.849, 7.63]], "O": [[9.566, 5.884, 4.013], [1.306, 7.666, 4.668], [6.326, 3.555, 4.714], [7.112, 8.705, 3.176], [10.014, 5.291, 1.295], [9.835, 9.248, 9.057], [10.103, 9.621, 6.458], [5.044, 6.917, 0.292], [10.241, 8.127, 1.143], [4.856, 9.68, 10.224], [7.968, 0.8, 3.458], [3.449, 5.401, 9.115], [8.39, 4.526, 7.228], [4.402, 1.215, 3.886], [1.21, 3.565, 0.665], [2.129, 6.343, 2.595], [9.888, 6.827, 8.839], [2.183, 0.963, 5.103], [7.088, 9.36, 8.355], [5.927, 2.704, 7.808], [3.637, 6.656, 5.589], [4.705, 0.136, 7.85], [0.002, 4.343, 8.995], [2.634, 8.075, 10.209], [7.004, 5.935, 5.265], [9.591, 8.548, 3.52], [8.775, 3.478, 3.369], [4.385, 7.836, 8.168], [7.261, 8.369, 0.568], [0.818, 1.143, 1.836], [3.307, 4.148, 4.368], [7.179, 6.756, 8.358], [2.001, 9.919, 7.175], [5.406, 3.962, 9.798], [7.603, 5.207, 10.486], [6.312, 3.363, 2.041], [7.319, 0.886, 10.089], [8.716, 2.389, 5.732], [3.744, 4.773, 1.205], [9.104, 0.435, 1.135], [8.992, 2.788, 1.026], [7.796, 8.917, 5.858], [2.262, 4.67, 7.044], [1.305, 6.062, 10.475], [1.076, 2.922, 3.674], [0.745, 1.944, 7.176], [4.844, 6.552, 3.452], [6.379, 0.771, 5.626], [5.47, 0.961, 1.536], [3.51, 2.374, 6.621], [3.133, 2.519, 1.92], [3.647, 9.288, 5.248], [7.464, 6.213, 2.643], [10.536, 4.183, 6.046], [3.032, 0.214, 1.134], [10.261, 1.54, 9.628], [10.311, 0.454, 4.34], [4.546, 8.964, 2.246], [1.63, 10.395, 9.595], [8.73, 0.819, 7.559], [1.702, 7.185, 7.756], [8.209, 2.889, 9.187], [2.02, 9.549, 3.267], [3.393, 2.314, 9.76], [5.0, 5.088, 7.109], [9.454, 6.89, 6.293]], "Si": [[0.33, 4.75, 10.57], [8.737, 1.662, 10.435], [4.545, 10.221, 1.171]], "Ti": [[3.293, 6.245, 0.067], [3.35, 6.401, 7.355]], "Zr": [[6.697, 0.883, 8.212], [4.245, 0.535, 5.862], [0.197, 6.99, 2.919]]}}, "run_times": ["melt and quench on the learned potential PET-MAD-S 1.6 (with VASP's single points, to correct its pressure), 6 runs (99 to 102 atoms): 6,483 to 7,945 s each on 4 vCPUs (AMD EPYC).", "r²SCAN+rVV10 relaxation in VASP, 6 runs (99 to 102 atoms): 347 to 5,241 s each on 16 vCPUs (AMD EPYC, Intel Xeon).", "r²SCAN response to a field in VASP, 4 runs (99 to 102 atoms): 1,758 to 2,699 s each on 16 vCPUs (AMD EPYC).", "r²SCAN+rVV10 force constants in VASP, 4 runs (99 to 102 atoms): 718 to 1,250 s each on 16 vCPUs (AMD EPYC, Intel Xeon).", "r²SCAN+rVV10 elastic constants in VASP, 6 runs (99 to 102 atoms): 1,167 to 1,850 s each on 16 vCPUs (AMD EPYC, Intel Xeon).", "HSE06 levels in VASP, 4 runs (99 to 102 atoms): 203 to 352 s each on 16 vCPUs (AMD EPYC, Intel Xeon).", "r²SCAN optical spectrum in VASP, 4 runs (99 to 102 atoms): 822 to 1,196 s each on 16 vCPUs (AMD EPYC, Intel Xeon)."]}